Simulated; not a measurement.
{"formula": "CsRbK2OCl2", "space_group": "I4mm", "property": "band gap", "method": {"name": "HSE06, without phonons or spin–orbit coupling, but for the values that name the coupling", "program": "dft", "known_error": "In our tests on 150 semiconductors to which it gave 1 to 4 eV, HSE06 missed the measured gap by 0.3 eV on average, and was up to about 1 eV too narrow in ionic ones."}, "values": {"band_gap_eV": 2.32, "gap_type": "direct", "valence_top_at": "Γ", "conduction_bottom_at": "Γ", "least_direct_gap_eV": 2.32, "band_gap_with_spin_orbit_eV": 2.31}, "structure": {"cell": {"a": 5.092, "c": 16.806}, "sites": [["Cs", "2a", 0, 0, 0], ["Rb", "2a", 0, 0, 0.3201], ["K", "4b", 0, 0.5, 0.1614], ["O", "2a", 0, 0, 0.1624], ["Cl", "2a", 0, 0, 0.5255], ["Cl", "2a", 0, 0, 0.7899]], "relaxed_in": "r²SCAN+rVV10", "starting_structure": "a calculated one from the Open Quantum Materials Database"}, "ground_state": {"method": "r²SCAN+rVV10", "program": "dft", "energy_above_hull_meV_per_atom": 19, "band_gap_eV": 1.38, "magnetic_order": "none"}, "notes_on_the_results": {"notes": ["The gap with spin–orbit coupling is HSE06's, less the 0.01 eV that the coupling takes from the gap in r²SCAN on this structure."]}, "run_times": {"this_property": ["HSE06 single point with band energies (7 atoms, 64 k-points, bands at 1 k-point): 21 s on 16 vCPUs (Intel Xeon).", "r²SCAN single point, 2 runs (7 atoms): 8 s (75 k-points) and 12 s (200 k-points) on 4 vCPUs (Intel Xeon).", "r²SCAN single point with band energies, 2 runs (7 atoms, 75 k-points): 11 s (bands at 49 k-points) and 12 s (bands at 4 k-points) on 4 vCPUs (Intel Xeon).", "r²SCAN+SOC single point with band energies (7 atoms, 75 k-points, with a search for the band edges over many further k-points): 28 s on 16 vCPUs (Intel Xeon).", "Together these used 16 vCPU-minutes.", "Of these, the runs added for a study of the band edges with spin–orbit coupling (methods run: r²SCAN, r²SCAN+SOC) used 10 vCPU-minutes.", "A calculation may also rest on runs that weren't added for it."]}}